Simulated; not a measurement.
{"series": "Monolayers with V on the site of a cation beside C on the site of an anion", "what_changes": "the host", "about": "These values are gathered from the members' own records, and the series may have further members that aren't given here. A pair of members is compared in the methods that have both. The methods disagree on it if two put it in opposite orders, each by more than any stated margin, and it's otherwise too close to tell if one is within that margin. Signs are counted likewise. A percentage is null where the mean size is within the margin. Agreement between methods doesn't show that they're right.", "quantities": [{"quantity": "the neutral defect's formation energy, with every element from its own phase, in eV", "methods_and_checks": ["Plane-wave DFT, of single defects or pairs in free-standing monolayers, in cells of 72 to 252 sites at Γ, with no spin–orbit coupling. Each charge's lowest shape and spin was searched for, and charged cells are corrected to a lone defect. HSE06, r²SCAN+rVV10 and rev-vdW-DF2 are relaxed on their own lattices. The screened hybrid, whose exact exchange follows the sheet's screening, is a single point on HSE06's structure. X_Y is X on a site of Y, v a vacancy, ad an adatom and i an interstitial. The levels missed their lab check, by about 15% of the gap against 12 that were measured on substrates, and ordered those no better than chance. HSE06's type of doping was right in 24 of 26 cases. No formation energy was checked against a measurement."], "members": [{"member": "V_Mo–C_S in MoS₂", "note": "Its reservoir is a metal that HSE06 suits poorly.", "HSE06": 3.85, "r²SCAN+rVV10": 3.81, "rev-vdW-DF2": 3.83}, {"member": "V_W–C_S in WS₂", "note": "Its reservoir is a metal that HSE06 suits poorly.", "HSE06": 3.72, "r²SCAN+rVV10": 3.62, "rev-vdW-DF2": 3.64}, {"member": "V_W–C_Se in WSe₂", "note": "Its reservoir is a metal that HSE06 suits poorly.", "HSE06": 2.88, "r²SCAN+rVV10": 2.71, "rev-vdW-DF2": 2.7}, {"member": "V_Mo–C_Se in MoSe₂", "note": "Its reservoir is a metal that HSE06 suits poorly.", "HSE06": 3.31, "r²SCAN+rVV10": 3.23, "rev-vdW-DF2": 3.17}, {"member": "V_Mo–C_Te in MoTe₂", "note": "Its reservoir is a metal that HSE06 suits poorly.", "HSE06": 2.47, "r²SCAN+rVV10": 2.39, "rev-vdW-DF2": 2.37}], "agreement": {"margin": 0.1, "all methods": {"on_each_member's_sign": {"agree": 5, "disagree": 0}, "on_each_pair's_order": {"agree": 10, "disagree": 0}}, "r²SCAN+rVV10 against HSE06": {"on_each_member's_sign": {"agree": 5, "disagree": 0}, "on_each_pair's_order": {"agree": 10, "disagree": 0}, "mean_difference": -0.094, "mean_absolute_difference_as_percent_of_the_mean_size": 2.9, "mean_absolute_difference_in_changes_between_members_as_percent_of_their_mean_size": 7.8}, "rev-vdW-DF2 against HSE06": {"on_each_member's_sign": {"agree": 5, "disagree": 0}, "on_each_pair's_order": {"agree": 10, "disagree": 0}, "mean_difference": -0.104, "mean_absolute_difference_as_percent_of_the_mean_size": 3.2, "mean_absolute_difference_in_changes_between_members_as_percent_of_their_mean_size": 10.6}}}, {"quantity": "the (+1/0) level, in eV above the middle of each method's own gap", "methods_and_checks": ["Plane-wave DFT, of single defects or pairs in free-standing monolayers, in cells of 72 to 252 sites at Γ, with no spin–orbit coupling. Each charge's lowest shape and spin was searched for, and charged cells are corrected to a lone defect. HSE06, r²SCAN+rVV10 and rev-vdW-DF2 are relaxed on their own lattices. The screened hybrid, whose exact exchange follows the sheet's screening, is a single point on HSE06's structure. X_Y is X on a site of Y, v a vacancy, ad an adatom and i an interstitial. The levels missed their lab check, by about 15% of the gap against 12 that were measured on substrates, and ordered those no better than chance. HSE06's type of doping was right in 24 of 26 cases. No formation energy was checked against a measurement."], "members": [{"member": "V_Mo–C_S in MoS₂", "note": "HSE06's gap is 2.22 eV.", "HSE06": -1.07, "screened hybrid": -1.05, "r²SCAN+rVV10": -1.03, "rev-vdW-DF2": -1.06}, {"member": "V_W–C_S in WS₂", "note": "HSE06's gap is 2.36 eV.", "HSE06": -1.21, "screened hybrid": -1.2, "r²SCAN+rVV10": -1.16, "rev-vdW-DF2": -1.18}, {"member": "V_W–C_Se in WSe₂", "note": "HSE06's gap is 2.08 eV.", "HSE06": -1.12, "screened hybrid": -1.1, "r²SCAN+rVV10": -1.05, "rev-vdW-DF2": -1.05}, {"member": "V_Mo–C_Se in MoSe₂", "note": "HSE06's gap is 1.98 eV.", "HSE06": -1.0, "screened hybrid": -0.97, "r²SCAN+rVV10": -0.94, "rev-vdW-DF2": -0.96}, {"member": "V_Mo–C_Te in MoTe₂", "note": "HSE06's gap is 1.57 eV.", "HSE06": -0.79, "screened hybrid": -0.74, "r²SCAN+rVV10": -0.73, "rev-vdW-DF2": -0.74}], "agreement": {"margin": 0.1, "all methods": {"on_each_member's_sign": {"agree": 5, "disagree": 0}, "on_each_pair's_order": {"agree": 6, "disagree": 0, "too_close_to_tell": 4}}, "screened hybrid against HSE06": {"on_each_member's_sign": {"agree": 5, "disagree": 0}, "on_each_pair's_order": {"agree": 7, "disagree": 0, "too_close_to_tell": 3}, "mean_difference": 0.026, "mean_absolute_difference_as_percent_of_the_mean_size": 2.5, "mean_absolute_difference_in_changes_between_members_as_percent_of_their_mean_size": 9.4}, "r²SCAN+rVV10 against HSE06": {"on_each_member's_sign": {"agree": 5, "disagree": 0}, "on_each_pair's_order": {"agree": 7, "disagree": 0, "too_close_to_tell": 3}, "mean_difference": 0.056, "mean_absolute_difference_as_percent_of_the_mean_size": 5.4, "mean_absolute_difference_in_changes_between_members_as_percent_of_their_mean_size": 7.3}, "rev-vdW-DF2 against HSE06": {"on_each_member's_sign": {"agree": 5, "disagree": 0}, "on_each_pair's_order": {"agree": 6, "disagree": 0, "too_close_to_tell": 4}, "mean_difference": 0.04, "mean_absolute_difference_as_percent_of_the_mean_size": 3.9, "mean_absolute_difference_in_changes_between_members_as_percent_of_their_mean_size": 14.6}}}, {"quantity": "the (0/-1) level, in eV above the middle of each method's own gap", "methods_and_checks": ["Plane-wave DFT, of single defects or pairs in free-standing monolayers, in cells of 72 to 252 sites at Γ, with no spin–orbit coupling. Each charge's lowest shape and spin was searched for, and charged cells are corrected to a lone defect. HSE06, r²SCAN+rVV10 and rev-vdW-DF2 are relaxed on their own lattices. The screened hybrid, whose exact exchange follows the sheet's screening, is a single point on HSE06's structure. X_Y is X on a site of Y, v a vacancy, ad an adatom and i an interstitial. The levels missed their lab check, by about 15% of the gap against 12 that were measured on substrates, and ordered those no better than chance. HSE06's type of doping was right in 24 of 26 cases. No formation energy was checked against a measurement."], "members": [{"member": "V_Mo–C_S in MoS₂", "note": "HSE06's gap is 2.22 eV.", "HSE06": -0.11, "screened hybrid": -0.1, "r²SCAN+rVV10": -0.09, "rev-vdW-DF2": -0.15}, {"member": "V_W–C_S in WS₂", "note": "HSE06's gap is 2.36 eV.", "HSE06": -0.2, "screened hybrid": -0.2, "r²SCAN+rVV10": -0.2, "rev-vdW-DF2": -0.28}, {"member": "V_W–C_Se in WSe₂", "note": "HSE06's gap is 2.08 eV.", "HSE06": -0.16, "screened hybrid": -0.18, "r²SCAN+rVV10": -0.18, "rev-vdW-DF2": -0.25}, {"member": "V_Mo–C_Se in MoSe₂", "note": "HSE06's gap is 1.98 eV.", "HSE06": -0.11, "screened hybrid": -0.11, "r²SCAN+rVV10": -0.1, "rev-vdW-DF2": -0.17}, {"member": "V_Mo–C_Te in MoTe₂", "note": "HSE06's gap is 1.57 eV.", "HSE06": 0.01, "screened hybrid": -0.02, "r²SCAN+rVV10": -0.03, "rev-vdW-DF2": -0.09}], "agreement": {"margin": 0.1, "all methods": {"on_each_member's_sign": {"agree": 2, "disagree": 0, "too_close_to_tell": 3}, "on_each_pair's_order": {"agree": 2, "disagree": 0, "too_close_to_tell": 8}}, "screened hybrid against HSE06": {"on_each_member's_sign": {"agree": 3, "disagree": 0, "too_close_to_tell": 2}, "on_each_pair's_order": {"agree": 2, "disagree": 0, "too_close_to_tell": 8}, "mean_difference": -0.008, "mean_absolute_difference_as_percent_of_the_mean_size": 10.2, "mean_absolute_difference_in_changes_between_members_as_percent_of_their_mean_size": null}, "r²SCAN+rVV10 against HSE06": {"on_each_member's_sign": {"agree": 2, "disagree": 0, "too_close_to_tell": 3}, "on_each_pair's_order": {"agree": 2, "disagree": 0, "too_close_to_tell": 8}, "mean_difference": -0.006, "mean_absolute_difference_as_percent_of_the_mean_size": 15.3, "mean_absolute_difference_in_changes_between_members_as_percent_of_their_mean_size": null}, "rev-vdW-DF2 against HSE06": {"on_each_member's_sign": {"agree": 4, "disagree": 0, "too_close_to_tell": 1}, "on_each_pair's_order": {"agree": 2, "disagree": 0, "too_close_to_tell": 8}, "mean_difference": -0.074, "mean_absolute_difference_as_percent_of_the_mean_size": 62.7, "mean_absolute_difference_in_changes_between_members_as_percent_of_their_mean_size": null}}}]}